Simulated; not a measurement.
{"material": "amorphous Ni₄₈Zr₂₇P₂₅", "nominal_atomic_percent": {"Ni": 48.0, "P": 25.0, "Zr": 27.0}, "how_its_cells_were_made": "The learned potential PET-MAD-S 1.6 cooled 6 melts of about 100 atoms (starting temperature 2000 to 2300 K) at 22 to 25 K/ps, with its pressure corrected to DFT's, to 45% of their starting temperature, and then to 300 K in a few ps. VASP, in r²SCAN at one k-point, without spin, then relaxed each glass's atoms and volume at 0 K. So fast a quench leaves more disorder than a real glass has, and the composition may really crystallise or unmix.", "cell": "Number 4 of 6. One cell's values scatter about the glass's.", "atoms_in_the_cell": {"Ni": 50, "P": 26, "Zr": 28}, "structure": {"method": "A learned potential's quench, relaxed in r²SCAN by VASP.", "cubic_cell_side_angstrom": 11.347, "positions_angstrom": {"Ni": [[11.04, 0.64, 7.41], [7.97, 8.65, 6.79], [2.57, 3.56, 4.73], [4.42, 5.1, 4.69], [7.12, 7.11, 2.84], [8.15, 6.08, 7.07], [10.28, 9.1, 8.19], [2.52, 9.41, 9.35], [1.71, 0.81, 8.81], [6.38, 1.56, 1.61], [6.28, 7.5, 8.56], [3.81, 4.27, 0.49], [5.46, 5.44, 1.95], [10.53, 0.71, 4.13], [11.11, 7.2, 11.27], [1.75, 7.26, 1.66], [1.16, 9.9, 7.19], [7.78, 2.61, 11.03], [0.47, 7.86, 5.99], [7.64, 1.89, 7.95], [2.77, 0.32, 2.44], [4.76, 2.13, 5.36], [8.95, 1.15, 5.94], [1.16, 0.51, 5.63], [6.05, 3.33, 9.18], [10.16, 3.57, 11.22], [2.2, 2.33, 1.14], [4.28, 0.67, 0.55], [8.73, 10.96, 7.96], [9.32, 5.75, 0.67], [5.0, 9.68, 8.7], [10.43, 4.49, 2.64], [9.15, 3.91, 6.43], [8.81, 2.74, 3.97], [6.71, 8.4, 10.81], [6.44, 9.14, 4.69], [2.79, 6.48, 6.02], [1.27, 1.69, 3.49], [2.99, 5.22, 2.63], [10.83, 8.1, 3.68], [2.16, 2.44, 6.95], [2.84, 7.04, 10.49], [10.83, 5.56, 6.53], [0.46, 9.28, 1.57], [10.63, 9.5, 10.6], [10.0, 10.97, 1.08], [3.16, 8.55, 6.95], [6.5, 10.51, 0.92], [8.56, 8.8, 4.07], [8.29, 10.19, 10.45]], "P": [[7.16, 9.59, 8.66], [10.46, 10.13, 3.07], [6.42, 9.09, 2.48], [2.69, 4.98, 9.62], [7.28, 6.54, 0.62], [3.76, 6.53, 1.07], [1.31, 8.57, 10.95], [4.43, 9.51, 5.46], [10.59, 5.5, 9.96], [2.67, 9.51, 2.13], [8.15, 0.6, 0.58], [2.98, 1.16, 4.66], [1.3, 3.69, 2.82], [10.82, 6.64, 2.07], [6.37, 5.27, 8.03], [3.69, 11.21, 9.87], [9.85, 7.42, 6.95], [0.29, 10.54, 9.01], [4.02, 7.73, 8.73], [6.53, 1.9, 3.87], [5.39, 1.99, 7.53], [9.74, 2.28, 7.69], [0.7, 2.31, 10.87], [6.39, 5.45, 3.94], [1.47, 4.71, 6.41], [5.57, 2.93, 0.03]], "Zr": [[8.88, 7.5, 9.59], [10.59, 2.0, 1.84], [3.35, 2.48, 9.95], [10.08, 10.04, 5.72], [1.81, 9.67, 4.5], [5.37, 5.79, 10.38], [1.51, 11.23, 0.12], [8.92, 8.54, 1.37], [11.12, 3.01, 5.17], [7.72, 4.0, 1.9], [4.23, 7.66, 3.38], [6.23, 0.58, 9.88], [3.52, 0.1, 7.12], [8.14, 11.31, 3.28], [5.66, 7.08, 6.14], [8.58, 4.19, 9.11], [6.82, 3.74, 5.83], [9.1, 5.99, 4.45], [6.68, 11.19, 6.34], [4.94, 11.1, 3.34], [0.52, 3.59, 8.62], [1.11, 6.06, 4.14], [4.23, 2.87, 2.66], [1.04, 7.08, 8.45], [9.9, 1.01, 9.99], [1.14, 4.87, 0.47], [3.92, 4.35, 7.29], [4.36, 9.12, 0.22]]}}, "density": {"method": "The volume that VASP's r²SCAN gave after the learned potential's quench.", "known_error": "Against 31 measured amorphous metals it was 3% high on average, and its root-mean-square error in a change was 9%.", "g_per_cm3": 7.15}, "resistivity": {"method": "Calculated by the Kubo–Greenwood formula, in r²SCAN without spin, by our plane-wave PAW DFT code, at 500 eV on a shifted 3×3×3 mesh. The formula's delta function is broadened to a half-width of 0.1 eV at 1/e of its height. The conductivity is averaged over the axes. The structure is VASP's relaxed one, with no thermal motion, so the temperature enters only by the Fermi function. Spin–orbit coupling, localisation beyond the cell, and a real sample's impurities, voids and surfaces are left out.", "known_error": "It narrowly missed our bar on 93 measured amorphous metals with under 40% of Mn, Fe and Co. It was about 10% low on average, and the root-mean-square error of the logarithm was 26% (32% among films), against 53% for one constant. By a split made afterwards, the 71 that are based on transition metals give 21% against 28%, with 83% of clearly different pairs in the right order, where our bar is 85%. All ten that measure over 300 µΩ cm came out at 0.4 to 0.7 of that. Only one of the 93 held nitrogen, and none was a boride or phosphide of an early transition metal.", "cautions": ["Some of these results are doubtful; see the notes after them."], "at_300_k_microohm_cm": 252.0, "at_other_broadenings_microohm_cm": {"0.05 eV": 275.0, "0.2 eV": 235.0, "0.4 eV": 224.0}, "notes_on_the_results": {"cautions": ["In this cell, the program found no broadening at which the conductivity is level at 300 K.", "The ten checked alloys that were calculated at over 200 µΩ cm came out at 0.5 to 1.4 of their measured values, and mostly too low."]}}, "density_of_states": {"method": "Our sums over the same levels, in r²SCAN without spin, by our plane-wave PAW DFT code, each broadened by exp(−x²/s²) with s = 0.15 eV, and counting both spins.", "known_error": "It wasn't checked against measurements. A measured Sommerfeld coefficient is larger than the bare one, by the electrons' coupling to vibrations and spins.", "at_the_fermi_level_per_ev_and_atom": 0.51}, "run_times": ["r²SCAN ground state and Kubo–Greenwood sums in our DFT code (104 atoms): 253 s on 16 vCPUs (AMD EPYC)."]}